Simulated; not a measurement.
{"conductor": "Mo (bcc)", "boundary": "Σ67 (972)[-111] symmetric tilt boundary", "disorientation_deg": 24.4, "series": ["The resistance of grain boundaries in Mo (bcc): symmetric tilt about [-111]", "The resistance of the Σ67 (972)[-111] symmetric tilt boundary in cubic conductors"], "method": "Landauer transmission at zero bias between two semi-infinite perfect crystals, from plane-wave PAW DFT in our DFT code, in r²SCAN, PBEsol and LAK (the meta-GGA of Lebeda, Aschebrock and Kümmel), all on one structure. The junction's potential comes from a slab of 195 atoms, with about 15 Å or more of each crystal, k-points that span 38 Å or more, a Gaussian smearing of 0.1 eV and no search for lower electronic states. Each crystal's potential comes from a bulk run of its own. The plane waves fade out smoothly around 450 eV in r²SCAN, 300 eV in PBEsol and 570 eV in LAK. The conductance per area, G, is averaged over the electrons' energies at 300 K, with the atoms at rest, and is summed over 479 inequivalent k-points in r²SCAN, which the program refined. With G₁ and G₂ the perfect crystals' ballistic conductances, the specific resistance is 1/G − (1/G₁ + 1/G₂)/2, a formula that takes the arriving electrons' directions to be randomised. 1 fΩ m² is 10⁻¹⁵ Ω m². In r²SCAN, PBEsol and LAK we left out the program's second self-consistent run, at 300 K and on refined k-points.", "structure_found_by": "The clean boundary is flat, ordered and at 0 K. 2,365 trials on interatomic potentials, ranked by the learned potential PET-MAD, proposed its forms. r²SCAN relaxed the best in a periodic bicrystal, whose boundaries are about 17 Å apart, and this is the lowest that ended soundly, or the simplest that ties with it. It was then set between two perfect crystals at r²SCAN's lattice, which were held at the offset of that bicrystal's grains, and r²SCAN relaxed the 23 Å between them again, in a slab with about 7 Å or more of each.", "tests": "On 15 ordered grain boundaries in 11 conductors, 25 Å of each crystal in the slab changed the resistance by at most 0.5%. Relaxing a region about 10 Å thicker around each of those boundaries changed its resistance by at most 2%. As a second code, SIESTA with TBtrans repeated 200 of our smaller ordered boundaries in PBEsol, on the same structures and by the same formula. Of those, 95 had a guest, and 183 were drawn at random. It gave no result on 2 more. Our DFT code's whole resistance differed from SIESTA's by a median 1.3%, and by at most 20%.", "lab_check": "This method missed its lab check. As a share of what measured polycrystals show for each boundary crossed, which is itself uncertain by up to twofold, the median resistance of clean coincidence boundaries was about 90% in Al, 20% in Cu and 20% in Ni. Against less certain measurements it was about 50% in Au and 80% in Mo. Aluminium's coherent twin resisted 9 times as much as in its one measurement, in each of two programs. Earlier studies by this method missed too, as real boundaries in bulk metals resisted more than the calculated ones.", "doubts": ["Some of these results are doubtful; see the notes after them."], "results": {"r²SCAN": {"specific_resistance_fOhm_m2": 0.768, "conductance_per_fOhm_m2": 0.6185, "perfect_crystal's_ballistic_conductance_per_fOhm_m2": 1.18, "percent_of_channels_reflected": 47.5, "program's_estimate_of_the_k_sum's_error_in_the_conductance_percent": 0.9}, "PBEsol": {"specific_resistance_fOhm_m2": 0.731, "conductance_per_fOhm_m2": 0.6452, "perfect_crystal's_ballistic_conductance_per_fOhm_m2": 1.22, "percent_of_channels_reflected": 47.2, "program's_estimate_of_the_k_sum's_error_in_the_conductance_percent": 0.8}, "LAK": {"specific_resistance_fOhm_m2": 0.811, "conductance_per_fOhm_m2": 0.5905, "perfect_crystal's_ballistic_conductance_per_fOhm_m2": 1.13, "percent_of_channels_reflected": 47.9, "program's_estimate_of_the_k_sum's_error_in_the_conductance_percent": 0.9}}, "range_across_methods_as_percent_of_their_mean": 10.4, "resistivity_that_one_such_boundary_across_a_line_every_10_nm_would_add_uOhm_cm": {"r²SCAN": 7.68, "PBEsol": 7.31, "LAK": 8.11}, "copper_calculated_likewise": {"boundary": "Σ5 (210)[001] symmetric tilt boundary", "specific_resistance_fOhm_m2": {"r²SCAN": 0.142, "PBEsol": 0.14, "LAK": 0.146}, "this_boundary's_over_that": {"r²SCAN": 5.4, "PBEsol": 5.2, "LAK": 5.6}}, "the_boundary": {"about": "In r²SCAN, for the clean boundary in the periodic bicrystal. A bond joins atoms within 3.8 Å. An atom is disturbed if its neighbours lie, as a root mean square, over a tenth of the shortest bond from their places in either grain.", "lattice_constants_A": [3.151, 3.151, 3.151], "energy_J_m2": 2.015, "excess_volume_A3_per_A2": 0.22, "repeat's_area_A2": 57.5, "the_boundary's_plane_is": "no mirror or glide plane", "disturbed_atoms_per_nm2": 31.3, "net_bonds_missing_per_nm2": 7.0, "shortest_distances_A": {"bicrystal": {"Mo–Mo": 2.42}, "bulk": {"Mo–Mo": 2.73}}}, "its_electrons": {"method": "r²SCAN", "percent_reflected_at_0.15_eV_below_the_Fermi_level_at_it_and_0.15_eV_above": [46, 47, 49], "least_and_most_Bader_charge_e": {"between_the_crystals": {"Mo": [-0.19, 0.11]}, "in_the_lower_crystal": {"Mo": 0.02}}}, "structure": {"repeat_in_the_plane_A": [[2.7287, 0.0, 0.0], [0.9096, 21.0576, 0.0]], "lower_crystal": {"fills_the_heights_below_A": 5.43, "vectors_A": [[2.7287, 0.0, 0.0], [0.9096, 21.0576, 0.0], [-0.9096, -9.2716, 0.2722]], "atoms_A": [["Mo", 2.04, 6.861, 8.56]]}, "atoms_between_A": [["Mo", 2.042, 3.561, 5.57], ["Mo", 2.04, 15.344, 5.834], ["Mo", 1.119, 6.071, 6.111], ["Mo", 1.124, 17.857, 6.381], ["Mo", 2.94, 8.581, 6.659], ["Mo", 2.941, 20.373, 6.925], ["Mo", 2.037, 11.092, 7.197], ["Mo", 1.121, 1.828, 7.471], ["Mo", 1.133, 13.606, 7.736], ["Mo", 0.205, 4.344, 8.016], ["Mo", 2.954, 16.13, 8.274], ["Mo", 2.027, 6.85, 8.568], ["Mo", 2.036, 18.656, 8.829], ["Mo", 1.118, 9.365, 9.117], ["Mo", 0.212, 0.112, 9.379], ["Mo", 2.958, 11.871, 9.65], ["Mo", 2.021, 2.615, 9.926], ["Mo", 2.056, 14.39, 10.171], ["Mo", 1.111, 5.119, 10.481], ["Mo", 1.144, 16.931, 10.707], ["Mo", 2.923, 7.629, 11.007], ["Mo", 2.939, 19.468, 11.284], ["Mo", 2.029, 10.152, 11.586], ["Mo", 1.127, 0.9, 11.842], ["Mo", 1.166, 12.656, 12.091], ["Mo", 0.205, 3.387, 12.383], ["Mo", 2.998, 15.199, 12.575], ["Mo", 1.995, 5.882, 12.946], ["Mo", 2.063, 17.771, 13.131], ["Mo", 1.058, 8.357, 13.423], ["Mo", 1.112, 20.276, 13.802], ["Mo", 2.941, 10.97, 14.08], ["Mo", 2.055, 1.675, 14.299], ["Mo", 2.157, 13.474, 14.486], ["Mo", 1.151, 4.187, 14.836], ["Mo", 1.234, 16.101, 14.935], ["Mo", 2.807, 6.53, 15.509], ["Mo", 2.881, 18.491, 15.605], ["Mo", 1.819, 9.03, 15.722], ["Mo", 1.131, 0.08, 16.35], ["Mo", 0.351, 2.633, 16.669], ["Mo", 3.186, 14.583, 16.716], ["Mo", 1.432, 12.11, 16.757], ["Mo", 2.609, 9.914, 17.837], ["Mo", 0.827, 19.139, 17.929], ["Mo", 0.79, 7.368, 17.92], ["Mo", 1.581, 4.792, 18.22], ["Mo", 1.603, 16.609, 18.217], ["Mo", 2.438, 13.984, 18.998], ["Mo", 2.393, 2.171, 19.041], ["Mo", 0.686, 11.567, 19.555], ["Mo", 1.621, 20.815, 19.674], ["Mo", 1.647, 8.952, 20.059], ["Mo", 2.537, 18.261, 20.258], ["Mo", 2.523, 6.435, 20.345], ["Mo", 0.67, 15.797, 20.764], ["Mo", 0.655, 3.976, 20.847], ["Mo", 1.587, 13.264, 21.403], ["Mo", 1.576, 1.483, 21.517], ["Mo", 2.519, 10.707, 21.929], ["Mo", 3.416, 20.021, 22.113], ["Mo", 0.71, 8.156, 22.407], ["Mo", 1.602, 17.508, 22.689], ["Mo", 1.596, 5.667, 22.845], ["Mo", 2.493, 14.999, 23.239], ["Mo", 2.483, 3.198, 23.393], ["Mo", 0.693, 12.457, 23.81], ["Mo", 0.674, 0.695, 23.99], ["Mo", 1.609, 9.916, 24.33], ["Mo", 2.493, 19.239, 24.569], ["Mo", 2.519, 7.392, 24.823], ["Mo", 3.412, 16.72, 25.13], ["Mo", 0.682, 4.904, 25.333], ["Mo", 1.592, 14.194, 25.677], ["Mo", 1.581, 2.411, 25.888], ["Mo", 2.511, 11.662, 26.229], ["Mo", 3.4, 20.963, 26.465], ["Mo", 0.697, 9.136, 26.75], ["Mo", 1.589, 18.444, 27.018], ["Mo", 1.595, 6.627, 27.278], ["Mo", 2.502, 15.923, 27.57], ["Mo", 2.494, 4.126, 27.813], ["Mo", 0.685, 13.405, 28.112], ["Mo", 0.676, 1.627, 28.365], ["Mo", 1.611, 10.888, 28.65]], "upper_crystal": {"fills_the_heights_above_A": 28.782, "vectors_A": [[-2.7287, 0.0, 0.0], [-0.9096, -21.0576, 0.0], [0.9096, 9.2716, 0.2722]], "atoms_A": [["Mo", 1.598, 14.196, 25.652]]}}, "notes_on_the_results": {"doubts": ["In the transmission's longer slab r²SCAN leaves a force of 0.12 eV/Å on a relaxed atom."]}, "run_times": ["r²SCAN relaxation between two leads, in our DFT code (137 atoms): 536 s on 32 vCPUs (AMD EPYC).", "r²SCAN transmission in our DFT code (195 atoms): 3,642 s on 32 vCPUs (AMD EPYC).", "PBEsol transmission in our DFT code (195 atoms): 8,697 s on 32 vCPUs (Intel Xeon).", "LAK transmission in our DFT code, in which at least one calculation stopped for want of memory (195 atoms): 586 s on 32 vCPUs (AMD EPYC).", "LAK transmission in our DFT code (195 atoms): 404 s on one H100."]}